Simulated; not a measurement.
{"formula": "SrCaZnP2", "space_group": "Cmc2_1", "property": "point defect", "of": {"defect": "Zn vacancy"}, "method": {"name": "r²SCAN supercell at one k-point, searched from several starting structures in PBEsol, corrected for its size, and set against HSE06's band edges", "program": "VASP 6.6.1, with our DFT code for the band edges and the permittivity, and pydefect 0.10.1 for the correction"}, "notes": ["Charges from +2 to −2 were calculated, in a supercell of 50 atoms whose images lie 11.0 Å apart. There, at one mean-value k-point, away from Γ, VASP relaxed 22 defect structures with PBEsol, and then, with r²SCAN, the best at each charge that the defect held. A relaxation stops, often at its first step in the second functional, once it is predicted to gain under 4 meV more in the first or 8 meV in the second, and that gain is counted. One that runs out of steps may have up to 50 meV left. The size correction (after Kumagai and Oba) uses a static permittivity of 15.1 to 17.3 by axis.", "Only the nearest neighbours are listed, so longer bonds may be left out."], "caution": "Some of these results are doubtful; see the notes after them.", "values": {"host_band_gap_eV": 1.0, "stable_charges": [2, -2], "further_charges_may_be_stable": true, "transition_levels": [{"charges": "+2/-2", "above_valence_band_eV": 0.18, "below_conduction_band_eV": 0.82}], "formation_energy_with_fermi_level_at_valence_band_top_eV": {"+2": 1.44, "+1": 1.92, "0": 2.05, "-2": 2.17}, "formation_energy_with_fermi_level_in_mid_gap_eV": 1.16, "growth_for_these_energies": {"favours_the_defect": "most", "chemical_potentials_from_elements_at_0_K_eV": {"Zn": -0.57}, "in_equilibrium_with": ["the phases into which the crystal would decompose, in its place", "solid Sr₂ZnP₂ from Alexandria", "solid SrP from the Materials Project"]}, "opposite_growth": {"chemical_potentials_from_elements_at_0_K_eV": {"Zn": -0.12}, "in_equilibrium_with": ["the phases into which the crystal would decompose, in its place", "solid Sr₂ZnP₂ from Alexandria", "solid SrZn₂P₂ from the Materials Project", "solid Sr₄Zn₅₁ from the Materials Project"], "adds_to_formation_energy_eV": 0.45}, "capture_of_a_carrier": {"charge_before": 2, "captures": "electron", "zero_phonon_line_eV": 0.52, "relaxation_energy_eV": 0.26, "mean_phonon_energy_meV": 20, "huang_rhys_factor": 12.8, "classical_barrier_to_nonradiative_capture_eV": 0.07, "emission_peak_if_radiative_eV": null, "emission_width_at_300_K_eV": null}}, "structure": {"cell": {"a": 4.075, "b": 16.369, "c": 7.348}, "sites": [["Sr", "4a", 0, 0.0315, 0], ["Ca", "4a", 0, 0.2065, 0.33], ["Zn", "4a", 0, 0.3789, 0.1061], ["P", "4a", 0, 0.171, 0.7285], ["P", "4a", 0, 0.4235, 0.7988]], "relaxed_in": "r²SCAN", "starting_structure": "a calculated one, made by putting other elements into a structure from the Materials Project or the Crystallography Open Database and relaxing it with the learned potential PET-OMat"}, "ground_state": {"method": "r²SCAN", "program": "our DFT code", "energy_above_hull_meV_per_atom": 62, "magnetic_order": "none"}, "notes_on_the_results": {"notes": ["Aligned by the mean electrostatic potential, HSE06's valence-band top lies 0.29 eV below r²SCAN's, and its conduction-band bottom 0.11 eV above r²SCAN's, whose gap is 0.60 eV with the supercell's settings. Unless it is said below, a deep level stays put while those edges move, so its depth changes by that edge's shift.", "The level (+2/−2) takes more than one electron at once (negative U), and there the charge +1 lies 0.30 eV higher, 0 lies 0.25 eV higher and −1 lies 0.10 eV higher by a hydrogen-like estimate.", "At a charge of −2, its 3 nearest P (at first 2.37 Å away) move by 0.1 to 0.3 Å outwards. At a charge of +2, one P atom nearby moves 2.1 Å, into the empty site, and then has 2 P at 2.29 Å.", "At a charge of 0 it or the atoms near it can rearrange, but the best such structure that was found misses being stable by 0.25 eV where it comes nearest: one P atom nearby moves 1.0 Å towards the site, and then has 1 P at 2.33 Å and 1 Zn at 2.43 Å, while one other P atom moves 0.8 Å towards the site.", "These energies put the crystal 29 meV per atom above its competing phases of other formulas, which is within the functional's error, so it is taken as level with them, which narrows the chemical potentials' range or fixes them.", "At a charge of +2 the defect can capture an electron from the conduction-band bottom, which frees 0.52 eV. The atoms then move, by 2.8 amu^½ Å in mass-weighted distance, and give 0.26 eV to phonons, so the emission peaks at 0.26 eV. Of that relaxation, 0.09 eV is the correction for the cell's size, mostly for the ions' polarisation beyond it. The motion and its forces are only those within the cell. By the forces that set off that motion, the phonons' mean energy is 20 meV, and so the Huang–Rhys factor is 13. That makes the band 0.17 eV wide at half its height in the cold, and 0.28 eV at 300 K. The two states' parabolas cross 0.07 eV up, which is the classical barrier to capture without light. Any error in HSE06's gap passes into these energies. This capture is at the level (+2/+1), 0.48 eV above the valence-band top and 0.52 eV below the conduction-band bottom. That isn't among the levels above, since the state at a charge of +1 misses being stable by 0.30 eV where it comes nearest. In that state, with one unpaired electron, one P atom nearby moves 2.2 Å, into the empty site, and then has 2 P at 2.30 Å. Stiff modes rule the phonons' mean energy, so the Huang–Rhys factor is a lower bound. By these energies so much of what the capture frees goes to phonons that it would hardly give light, so its peak and width are only for information. In our tests in GaN, this method's emission peaks were 0.15 to 0.9 eV too low.", "At a charge of 0 or above, the vacancy's holes can bond the anions around it in many ways. So further starting structures brought those anions together, or moved one towards the empty site. The most promising new structures, if any, were also relaxed in r²SCAN, and count where it finds them clearly lower. A still lower one isn't ruled out. That near the valence-band top, and at so high a charge, (+2/−2) may not lie in the gap at all, given the error of the correction for the cell's size.", "The remaining notes are on the crystal's structure and ground state.", "The crystal lies 62 meV per atom above another structure of this formula, one from OQMD in space group Cmc2_1 too but with its atoms arranged differently.", "At its size, the gap in r²SCAN is typically 20 to 40% too narrow, by our tests, and can be under half the real one."], "on_the_method": {"known_error": "This sort of defect wasn't checked systematically, but donors' levels deeper than 0.1 eV were 0.4 eV from measured ones on average, and anion vacancies' 0.6 eV; formation energies were 0.5 eV off for Schottky and Frenkel pairs, nearly all in halides, and a like calculation of neutral oxygen vacancies was 0.8 eV off."}}, "run_times": {"this_property": ["Our DFT code, r²SCAN single point (10 atoms, 48 k-points): 10 s on 4 vCPUs (AMD EPYC).", "Our DFT code, HSE06 single point with band energies (10 atoms, 80 k-points, bands at 2 k-points): 1.7 min on 16 vCPUs (AMD EPYC).", "Our DFT code, r²SCAN single point with band energies (10 atoms, 80 k-points, bands at 4 k-points): 14 s on 4 vCPUs (AMD EPYC).", "Our DFT code, r²SCAN DFPT Γ-point phonons, permittivity and Born charges with their ground state (10 atoms, 120 k-points, 630-point k-mesh for the density and further k-points of its own for the field's response): 1.8 min on 16 vCPUs (AMD EPYC).", "pydefect, finite-size charge corrections, 22 runs: 2 to 3 s each on 4 vCPUs (AMD EPYC), summing to 47 s.", "Its runs, timed or not, include those on the perfect crystal, and any on an element, but not those behind its hull of competing phases."]}}